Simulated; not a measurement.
{"formula": "Sr2TeF2", "space_group": "I4/mmm", "property": "point defect", "of": {"defect": "N on Te's site"}, "method": {"name": "DD-RSH-CAM supercell at one k-point, with the atoms held where r²SCAN left them after a search in PBEsol, and corrected for its size", "program": "VASP 6.6.1, with our DFT code for the band gap and the permittivities, and pydefect 0.10.1 for the correction", "known_error": "Four deep acceptors' levels were 0.4 to 1.2 eV deeper than measured."}, "notes": ["Charges from +3 to −1 were calculated, in a supercell of 60 atoms whose images lie 11.8 Å apart. There, at one mean-value k-point, away from Γ, VASP relaxed 19 defect structures with PBEsol, and then, with r²SCAN, the best at each charge that the defect held. A relaxation stops, often at its first step in the second functional, once it is predicted to gain under 4 meV more in the first or 8 meV in the second, and that gain is counted. One that runs out of steps may have up to 50 meV left. The size correction (after Kumagai and Oba) uses a static permittivity of 10.7 to 11.8 by axis.", "In our tests on seven alkali halides, DD-RSH-CAM's gap was within 0.45 eV of the measured one in five, and 0.8 and 1.3 eV too wide in the two fluorides. So this gap may be too wide, and levels may lie nearer one edge or both than is given.", "The remaining notes are on the crystal's structure and ground state.", "The gap in r²SCAN is typically 20 to 30% too narrow, by our tests."], "values": {"host_band_gap_eV": 3.89, "stable_charges": [2, 1, -1], "transition_levels": [{"charges": "+2/+1", "above_valence_band_eV": 0.42, "below_conduction_band_eV": 3.47}, {"charges": "+1/-1", "above_valence_band_eV": 2.5, "below_conduction_band_eV": 1.39}]}, "structure": {"cell": {"a": 4.161, "c": 13.18}, "sites": [["Sr", "4e", 0, 0, 0.3534], ["Te", "2a", 0, 0, 0], ["F", "4d", 0, 0.5, 0.25]], "relaxed_in": "r²SCAN", "starting_structure": "a calculated one, made by putting other elements into a structure from the Materials Project or the Crystallography Open Database and relaxing it with the learned potential PET-OMat"}, "ground_state": {"method": "r²SCAN", "program": "our DFT code", "energy_above_hull_meV_per_atom": 16, "magnetic_order": "none"}, "notes_on_the_results": {"notes": ["VASP then ran DD-RSH-CAM on five of the defect's structures and on the perfect cell, with the atoms held. Those are the states that were stable in r²SCAN or might become so, and the hybrid hasn't tested any other charge. The valence-band top is the perfect cell's highest level, moved by r²SCAN's step from its k-point to the true top, and the gap of 3.9 eV is DD-RSH-CAM's by our DFT code. These values leave out spin–orbit coupling, which narrows the ground state's gap by 0.04 eV. DD-RSH-CAM's share of exact exchange falls from 100% at short range to 24% at long range, which is the inverse of the crystal's electronic permittivity, and is half way between at 0.4 Å.", "As the Fermi level rises through the gap, the defect's charge goes from +2 to +1, then −1. (+2/+1) lies 0.42 eV above the valence-band top and 3.47 eV below the conduction-band bottom. (+1/−1) lies 2.50 eV above the valence-band top and 1.39 eV below the conduction-band bottom. It takes more than one electron at once (negative U), and there the charge 0 lies 0.17 eV higher.", "Counting from the valence-band top, the study from r²SCAN's energies, in HSE06's gap of 3.1 eV, has (+2/+1) at 0.03 eV; (+1/−1) at 1.89 eV. That puts (+2/+1) 3.09 eV and (+1/−1) 1.23 eV below HSE06's conduction-band bottom.", "At a charge of −1, it has 5 Sr at 2.57 to 3.01 Å, 4 F at 2.98 Å and 4 Te at 4.32 Å, where Te had 8 Sr at 3.52 Å, 8 F at 3.90 Å and 4 Te at 4.16 Å (of which 4 Sr are now 4.65 Å away and 4 F are now 5.22 Å away), and lies 1.6 Å off the site. At a charge of +1, it has 1 Te at 2.14 Å, 4 Sr at 2.71 Å and 2 F at 3.34 Å, where Te had 8 Sr at 3.52 Å, 8 F at 3.90 Å and 4 Te at 4.16 Å (of which 4 Sr are now 5.17 to 5.20 Å away, 3 Te are now 4.44 to 5.95 Å away and 6 F are now 4.34 to 5.29 Å away), and lies 2.1 Å off the site. At a charge of +2, with one unpaired electron and 88% of the atoms' spin on one N and one Te, it has 1 Te at 2.04 Å, 4 Sr at 2.80 Å and 2 F at 3.32 Å, where Te had 8 Sr at 3.52 Å, 8 F at 3.90 Å and 4 Te at 4.16 Å (of which 4 Sr are now 5.19 to 5.22 Å away, 3 Te are now 4.44 to 6.01 Å away and 6 F are now 4.39 to 5.29 Å away), and lies 2.2 Å off the site.", "At a charge of +1 and +2 it has moved so far that it is really an interstitial beside a vacancy. Only the nearest neighbours are listed, so longer bonds may be left out."]}, "run_times": {"this_property": ["Our DFT code, r²SCAN DFPT permittivity and Born charges with their ground state (5 atoms, 72 k-points, further k-points of its own for the field's response): 44 s on 4 vCPUs (Intel Xeon Platinum 8375C).", "Our DFT code, RPA@r²SCAN dielectric matrix at one q-point with its ground state (5 atoms, 9 k-points, 1,024 empty bands, 150 eV screening cutoff): 10 s on 16 vCPUs (Intel Xeon).", "Our DFT code, DD-RSH-CAM single point (5 atoms, 72 k-points): 16 s on 16 vCPUs (Intel Xeon).", "Our DFT code, r²SCAN single point (5 atoms, 72 k-points): 5 s on 4 vCPUs (Intel Xeon).", "Our DFT code, HSE06 single point (5 atoms, 72 k-points): 7 s on 16 vCPUs (AMD EPYC).", "Our DFT code, r²SCAN single point with band energies (5 atoms, 147 k-points, bands at 4 k-points): 6 s on 4 vCPUs (Intel Xeon).", "Our DFT code, r²SCAN DFPT Γ-point phonons, permittivity and Born charges with their ground state (5 atoms, 72 k-points, 243-point k-mesh for the density and further k-points of its own for the field's response): 68 s on 4 vCPUs (Intel Xeon).", "pydefect, finite-size charge corrections, 23 runs: 2 to 4 s each on 4 vCPUs, summing to 54 s.", "Its runs, timed or not, include those on the perfect crystal, and the semilocal search for the defect's structures."]}}